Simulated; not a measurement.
{"formula": "Mg2Rh4SnGe", "space_group": "P4/mmm", "property": "electric field gradients and quadrupole couplings", "method": {"name": "r²SCAN", "program": "dft", "known_error": "In our tests on 74 crystals, 83 quadrupole couplings of various elements lay typically 10% from the measured ones, and within 25% four times in five, though small ones can be far off."}, "notes": ["The gradients are for atoms at rest. Vzz is the tensor's principal value of largest size. A coupling is the size of eQVzz/h, for the isotope's tabulated quadrupole moment Q (Stone, IAEA, INDC(NDS)-0833, 2021). A site's number counts its element's sites in the structure's order.", "Spin–orbit coupling is left out, which can move the gradients at and beside Sn. In our tests it moved some heavy elements' by next to nothing, and Bi's in Bi₂Se₃ by over half."], "caution": "Some of these results are doubtful; see the notes after them.", "structure": {"cell": {"a": 4.35, "c": 6.211}, "sites": [["Mg", "1a", 0, 0, 0], ["Mg", "1d", 0.5, 0.5, 0.5], ["Rh", "4i", 0, 0.5, 0.2392], ["Sn", "1b", 0, 0, 0.5], ["Ge", "1c", 0.5, 0.5, 0]], "relaxed_in": "r²SCAN", "starting_structure": "a calculated one from the Open Quantum Materials Database"}, "values": {"sites": {"Mg1": {"Vzz_1e21_V_per_m2": -0.3, "asymmetry": 0.0, "Vzz_axis": "along c", "isotope": "25Mg", "quadrupole_coupling_size_MHz": 1.44, "highest_NQR_line_MHz": 0.432}, "Mg2": {"Vzz_1e21_V_per_m2": 0.24, "asymmetry": 0.0, "Vzz_axis": "along c", "isotope": "25Mg", "quadrupole_coupling_size_MHz": 1.16, "highest_NQR_line_MHz": 0.347}, "Rh": {"Vzz_1e21_V_per_m2": 0.29, "asymmetry": 0.38}, "Sn": {"Vzz_1e21_V_per_m2": 0.05, "asymmetry": 0.0}, "Ge": {"Vzz_1e21_V_per_m2": -0.44, "asymmetry": 0.0, "isotope": "73Ge", "quadrupole_coupling_size_MHz": 2.06, "highest_NQR_line_MHz": 0.344}}}, "ground_state": {"method": "r²SCAN", "program": "dft", "energy_above_hull_meV_per_atom": 9, "magnetic_order": "none"}, "notes_on_the_results": {"notes": ["At Rh, Sn and Ge, a coarser mesh of k-points may change the gradient by up to a quarter, or by 0.04 × 10²¹ V/m² where it is small."]}, "run_times": {"this_property": ["r²SCAN single point with electric field gradients (8 atoms, 3,388 k-points): 14 s on 16 vCPUs (AMD EPYC).", "r²SCAN single point with electric field gradients (8 atoms, 1,620 k-points): 26 s on 4 vCPUs (AMD EPYC).", "Together these used 5.5 vCPU-minutes."]}}